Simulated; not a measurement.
{"material": "amorphous Ti₅₈Nb₁₉Al₁₄La₉ oxide", "family": "amorphous high-κ oxides", "design": {"base": "Ti", "second": "Nb", "second_percent": 19, "third": "Al", "third_percent": 14, "fourth": "La", "fourth_percent": 9, "nitrogen": 0}, "nominal_atomic_percent": {"Al": 4.7, "La": 3.02, "Nb": 6.38, "O": 66.44, "Ti": 19.46}, "method": "The learned potential PET-MAD-S 1.6 cooled 6 melts of about 99 atoms (starting temperature 2800 to 3400 K) at 61 to 75 K/ps, with its pressure corrected to DFT's, to 45% of their starting temperature, and then to 300 K in a few ps. r²SCAN+rVV10 then relaxed each glass's atoms and volume at 0 K. Springs kept the hot anions from pairing. So fast a quench leaves more disorder than a real glass has, and the composition may really crystallise or unmix. VASP then calculated the cells in r²SCAN+rVV10 at one k-point, without spin. A cell counts as relaxed if no force is over 0.15 eV/Å. A learned potential proposes how the ions follow a strain or a field, and directions in which it slides are pinned. That can leave one cell's modulus a fifth too high. The moduli are Voigt's averages, an upper bound. Neighbours are counted within 1.32 times the cation's usual distance to its three nearest anions, and their means are over the cations. The mean bond length averages each kind of bond's median. The formation energy is from the elements' crystals and molecules, whose runs had their own cutoff and k-meshes, with no correction. The electrons' responses are plain r²SCAN's. The spectrum is of independent electrons on a finer mesh, with the empty bands raised by HSE06's shift. Tauc's line is fitted where α is 30,000 to 200,000 per cm, and no gap is given where it ends well below the cells' lowest transitions. The index is at 633 nm, from ε∞ in a finite field, with that spectrum's dispersion.", "check_against_measurements": {"summary": "Against measurements on dense films and bulk glasses of oxides and oxynitrides, this method's mean error, and its root-mean-square error in a change, were: density 1% low and 5% (45 cases); Young's modulus 18% low and 21% (29 cases); index 1% high and 3% (34 cases); dielectric constant κ 3% low and 37% (76 cases); Tauc gap 13% low and 23% (31 cases, and 1 with no value). Over amorphous materials of all sorts, they were 1% high and 2% for 50 bond lengths, and 1% high and 13% for 53 coordination numbers. No formation energy or thermal conductivity was compared.", "properties": {"density": {"bar": "met", "least_change_taken_as_resolved": "12%"}, "Young's modulus": {"bar": "missed, with an error in a change of 21% (23% among films), against a bar of 11% and 64% for predicting no change", "least_change_taken_as_resolved": "26%"}, "refractive index": {"bar": "missed, with an error in a change of 4.1% among films, against a bar of 3.5% and 19% for predicting no change", "least_change_taken_as_resolved": "7%"}, "dielectric constant κ": {"bar": "missed, with an error in a change of 37% (45% among films), against a bar of 15% and 90% for predicting no change", "least_change_taken_as_resolved": "57%"}, "Tauc gap": {"bar": "missed, with an error in a change of 23%, against a bar of 9% and 39% for predicting no change", "least_change_taken_as_resolved": "26%"}, "mean bond length": {"bar": "missed, with an error in a change of 2.7% among films, against a bar of 2% and 22% for predicting no change", "least_change_taken_as_resolved": "4%"}, "mean coordination number": {"bar": "missed, with an error in a change of 13% (15% among films), against a bar of 10% and 69% for predicting no change", "least_change_taken_as_resolved": "17%"}}}, "density_g_per_cm3": {"mean": 4.372, "standard_error": 0.053, "cells": 6}, "youngs_modulus_gpa": {"mean": 119.045, "standard_error": 4.895, "cells": 6}, "refractive_index": {"mean": 2.273, "standard_error": 0.022, "cells": 4}, "static_dielectric_constant": {"mean": 25.313, "standard_error": 1.383, "cells": 4}, "tauc_gap_ev": {"mean": 4.161, "standard_error": 0.027, "cells": 4}, "mean_coordination": {"mean": 5.845, "standard_error": 0.068, "cells": 6}, "mean_bond_length_angstrom": {"mean": 2.019, "standard_error": 0.007, "cells": 6}, "formation_energy_ev_per_atom": {"mean": -3.252, "standard_error": 0.005, "cells": 6}, "reuss_lower_bound_on_youngs_modulus_gpa": 105.678, "neighbours": {"Al": {"O": {"number": 4.964, "median_distance_angstrom": 1.833}}, "La": {"O": {"number": 8.5, "median_distance_angstrom": 2.539}}, "Nb": {"O": {"number": 6.026, "median_distance_angstrom": 2.013}}, "O": {"Al": {"number": 0.351, "median_distance_angstrom": 1.833}, "La": {"number": 0.386, "median_distance_angstrom": 2.539}, "Nb": {"number": 0.578, "median_distance_angstrom": 2.013}, "Ti": {"number": 1.636, "median_distance_angstrom": 1.939}}, "Ti": {"O": {"number": 5.586, "median_distance_angstrom": 1.939}}}, "spectrum": {"note": "Near and below the gap it includes the defect states that so fast a quench leaves.", "photon_energy_ev": [3.2, 3.7, 4.2, 4.7, 5.2, 5.7, 6.2, 6.7, 7.2], "epsilon_2": [0.0, 0.0, 0.032, 1.275, 3.798, 5.606, 6.197, 5.886, 5.448]}, "notes_on_the_results": {"remarks": ["HSE06's highest filled and lowest empty levels at Γ, which may be a defect's, lie 4.24, 4.25, 4.27, 4.27 eV apart in the cells. It puts the six levels on each side of the gap 1.18 eV further apart, on average, than r²SCAN does.", "Tauc's line is fitted to the cells' mean r²SCAN spectrum of independent electrons, raised by that much, where α is 30,000 to 200,000 cm⁻¹. α first reaches 10,000 cm⁻¹ at 4.35 eV and 100,000 cm⁻¹ at 4.70 eV.", "The cells' own indices are 2.313, 2.289, 2.210, 2.279, and those cells' mean density is 4.419 g/cm³."]}, "run_times": ["melt and quench on the learned potential PET-MAD-S 1.6 (with VASP's single points, to correct its pressure), 6 runs (98 to 102 atoms): 5,882 to 6,219 s each on 4 vCPUs (AMD EPYC).", "r²SCAN+rVV10 relaxation in VASP, 6 runs (98 to 102 atoms): 593 to 1,636 s each on 16 vCPUs (AMD EPYC, Intel Xeon).", "r²SCAN response to a field in VASP, 4 runs (98 to 102 atoms): 2,596 to 3,849 s each on 16 vCPUs (AMD EPYC).", "r²SCAN+rVV10 force constants in VASP, 4 runs (98 to 102 atoms): 612 to 1,543 s each on 16 vCPUs (AMD EPYC, Intel Xeon).", "r²SCAN+rVV10 elastic constants in VASP, 6 runs (98 to 102 atoms): 1,511 to 2,052 s each on 16 vCPUs (AMD EPYC).", "HSE06 levels in VASP, 4 runs (98 to 102 atoms): 196 to 506 s each on 16 vCPUs (AMD EPYC, Intel Xeon).", "r²SCAN optical spectrum in VASP, 4 runs (98 to 102 atoms): 778 to 1,117 s each on 16 vCPUs (AMD EPYC)."]}